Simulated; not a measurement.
{"formula": "FeOF", "space_group": "Pnma", "property": "magnetic ground state among collinear orders", "method": {"name": "r²SCAN+U (U = 2.5 eV on Fe)", "program": "dft", "known_error": "On oxides and halides with a U in our tests, it told rightly whether a magnet has a net moment or is an antiferromagnet in 158 of 184, missed measured ordered moments by 0.3 μB on average, and gave an order to 10 of 11 that really have none. Its competing phases and elements may have used any of our builds. Put on one zero, their energies agreed within 0.13 meV per atom in nine of ten, but about one magnetic run in fifty ended in another state."}, "notes": ["The moments are spins alone, and a site's is that within a sphere whose radius is about 0.4 of its atom's shortest bond.", "In our tests on oxides, the gap in r²SCAN with a U missed measured ones by 0.5 eV on average, and was about as often too wide as too narrow."], "caution": "Some of these results are doubtful; see the notes after them.", "structure": {"cell": {"a": 9.577, "b": 3.037, "c": 4.962}, "sites": [["Fe", "4c", 0.1572, 0.25, 0.0218], ["O", "4c", 0.2714, 0.25, 0.3282], ["F", "4c", 0.4683, 0.25, 0.6928]], "relaxed_in": "r²SCAN+U (U = 2.5 eV on Fe)", "starting_structure": "a calculated one from the Materials Project"}, "values": {"magnetic_order": "antiferromagnetic", "kind_of_order_is_decided_in_this_method": true, "net_moment_μB_per_formula_unit": 0.0, "site_moments_μB": {"Fe": [3.86, -3.86], "O": [0.11, -0.11], "F": [0.04, -0.04]}, "list_of_orders": [{"order": "the ground state's order (spins opposed in none of the Fe–Fe pairs at 3.07 Å, all at 3.37 Å, all at 3.44 Å and none at 5.38 Å)", "energy_meV_per_magnetic_atom": -200}, {"order": "spins opposed in none of the Fe–Fe pairs at 3.07 Å, none at 3.37 Å, all at 3.44 Å and all at 5.38 Å", "energy_meV_per_magnetic_atom": -191}, {"order": "spins opposed in all of the Fe–Fe pairs at 3.07 Å, half at 3.37 Å, half at 3.44 Å and none at 5.38 Å", "energy_meV_per_magnetic_atom": -160}, {"order": "spins opposed in all of the Fe–Fe pairs at 3.07 Å, half at 3.37 Å, half at 3.44 Å and half at 5.38 Å", "energy_meV_per_magnetic_atom": -159}, {"order": "parallel spins", "energy_meV_per_magnetic_atom": 0}]}, "ground_state": {"method": "r²SCAN+U", "program": "dft", "energy_above_hull_meV_per_atom": 19}, "notes_on_the_results": {"notes": ["By their coarse meshes of k-points, the list's energies can be several meV off.", "Another structure of this formula, one from the Materials Project in space group P4_2/m, lies 17 meV per atom below the crystal.", "Spins are parallel out to 3.04 Å, and opposed in all of the Fe–Fe pairs at 3.38 Å and in all at 3.41 Å. The spins form alternating (100) layers, 1.8 to 3.0 Å apart.", "This is the lowest state found from 14 collinear starts. The list's distances and energies, per Fe, are from rougher runs with fewer k-points, on the structure relaxed from parallel spins. With the two compared states relaxed and with the full k-points, this state lies 216 meV per Fe below parallel spins. The list leaves out further states, from −158 up."]}}